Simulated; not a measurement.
{"formula": "Cu2CdSiTe4", "space_group": "I-42m", "property": "point defect", "of": {"defect": "Cu vacancy"}, "method": {"name": "HSE06 supercell at one k-point, with the atoms held where r²SCAN+rVV10 left them after a search in PBEsol, and corrected for its size", "program": "VASP 6.6.1, with our DFT code for the band gap and the permittivities, and pydefect 0.10.1 for the correction", "known_error": "This sort of defect wasn't checked systematically, but donors' levels deeper than 0.1 eV were 0.3 eV from measured ones on average, and anion vacancies' 0.5 eV."}, "notes": ["Charges from +1 to −1 were calculated, in a supercell of 48 atoms whose images lie 11.3 Å apart. There, at one mean-value k-point, away from Γ, VASP relaxed six defect structures with PBEsol, and then, with r²SCAN+rVV10, the best at each charge that the defect held. A relaxation stops, often at its first step in the second functional, once it is predicted to gain under 4 meV more in the first or 8 meV in the second, and that gain is counted. One that runs out of steps may have up to 50 meV left. The size correction (after Kumagai and Oba) uses a static permittivity of 12.4 to 12.6 by axis.", "A shallow level's depth isn't the hybrid's own, since the model takes its mass and permittivity from the study in r²SCAN.", "The remaining notes are on the crystal's structure and ground state.", "r²SCAN+rVV10 puts Cu's and Ag's filled d levels too high, so such a compound's gap is typically 0.6 to 1.1 eV too narrow, and can close.", "With spin–orbit coupling a gap in r²SCAN+rVV10 is usually too narrow, so it needn't be nearer the real one than the gap without."], "caution": "Some of these results are doubtful; see the notes after them.", "structure": {"cell": {"a": 6.116, "c": 11.785}, "sites": [["Cu", "4d", 0, 0.5, 0.25], ["Cd", "2a", 0, 0, 0], ["Si", "2b", 0, 0, 0.5], ["Te", "8i", 0.2299, 0.2299, 0.3652]], "relaxed_in": "r²SCAN+rVV10", "starting_structure": "a calculated one from the Materials Project"}, "values": {"host_band_gap_eV": 1.29, "stable_charges": [0, -1], "transition_levels": [{"charges": "0/-1", "above_valence_band_eV": 0.04, "below_conduction_band_eV": 1.25, "kind": "shallow acceptor"}]}, "ground_state": {"method": "r²SCAN+rVV10", "program": "our DFT code", "energy_above_hull_meV_per_atom": 8, "magnetic_order": "none"}, "notes_on_the_results": {"notes": ["VASP then ran HSE06 on two of the defect's structures and on the perfect cell, with the atoms held. Those are the states that were stable in r²SCAN or might become so, and the hybrid hasn't tested any other charge. The valence-band top is the perfect cell's highest level, moved by r²SCAN's step from its k-point to the true top, and the gap of 1.3 eV is HSE06's by our DFT code. These values leave out spin–orbit coupling, which narrows the ground state's gap by 0.17 eV.", "As the Fermi level rises through the gap, the defect's charge goes from 0 to −1. (0/−1) is shallow: no deeper state of its hole was found, and a hydrogen-like model with a calculated band mass of 0.46 free-electron masses binds it by roughly 0.04 eV. No positive state was found to be stable in the gap.", "Counting from the valence-band top, the study from r²SCAN+rVV10's energies, in the same gap, has (0/−1) shallow, about 0.04 eV from the valence-band top by a hydrogen-like model.", "At a charge of −1, its 4 nearest Te (at first 2.56 Å away) move about 0.15 Å inwards.", "In HSE06 some of the charge is in a band at a charge of 0, so that state is left out.", "These further numbers aren't settled. A state at a charge of 0 isn't counted, since some of the charge is in a band. If it is counted, then by HSE06's own states, at 0 and −1, (0/−1) lies 0.05 eV above the valence-band top. The energy of so spread a hole depends on the cell. At its one k-point, the perfect crystal's highest filled level lies 0.15 eV below the valence-band top, and the hole gains up to 0.10 eV by exchange with itself."]}, "run_times": {"this_property": ["Our DFT code, r²SCAN single point, 2 runs (8 atoms): 11 s (75 k-points) and 17 s (200 k-points) on 4 vCPUs (Intel Xeon).", "Our DFT code, r²SCAN single point with band energies, 3 runs (8 atoms, 5×5×5 k-mesh): from 7 s (bands at 4 k-points) to 17 s (bands at 70 k-points) on 4 vCPUs (AMD EPYC), summing to 32 s.", "Our DFT code, HSE06 single point with band energies (8 atoms, 75 k-points, bands at 3 k-points): 75 s on 16 vCPUs (Intel Xeon).", "Our DFT code, r²SCAN DFPT Γ-point phonons, permittivity and Born charges with their ground state (8 atoms, 200 k-points, further k-points of its own for the field's response): 4.3 min on 4 vCPUs (Intel Xeon 6975P-C).", "pydefect, finite-size charge corrections, 6 runs: 2 to 3 s each on 4 vCPUs, summing to 14 s.", "Its runs, timed or not, include those on the perfect crystal, and the semilocal search for the defect's structures."]}}